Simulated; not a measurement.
{"formula": "NpAsSe", "space_group": "P2_1/m", "property": "Bader charges", "method": {"name": "r²SCAN, with Bader's analysis of the density", "program": "our DFT code", "known_error": "In our tests on over 100 crystals, our DFT code's and VASP's mean charges of an element differed by 0.01 e in the median, and by about 0.3 e at most, in perchlorates, where our DFT code's match a calculation with all the electrons."}, "notes": ["A Bader charge is not an oxidation state: in a salt it's usually smaller, and in an alloy it also counts how the atoms share the space.", "Our own script averages the atoms' charges, and gives any maximum of the density on a bond between two like atoms of a non-metal or metalloid to those atoms.", "Electrons between the atoms, as in an electride, count as an atom's unless the density has a maximum there.", "The values leave out spin–orbit coupling.", "The remaining notes are on the crystal's structure and ground state.", "A partly filled 5f shell has several states in r²SCAN, and a calculation can end in one that is up to 0.1 eV per atom above the lowest, with another gap and another ranking of the magnetic orders. In our tests, r²SCAN's volumes for metals with moments on uranium, plutonium or americium ran from 6% too small to 15% too large. An order of the 5f electrons can distort a crystal far more here than it really does: in our tests it strained a cubic one by 3.5%.", "The ground state's moments on neptunium are the spins alone, without the orbital moments that spin–orbit coupling brings. The real moments on neptunium, and their order, may be quite different, and in many such metals they vanish.", "DFT can miss strong correlation in the 5f bands of neptunium, so the real states at the Fermi level may be quite different.", "r²SCAN can give a metal moments that are too large, or that the real one lacks, and can choose the wrong order."], "caution": "The crystal's structure or ground state is in some doubt; see the notes after the results.", "values": {"mean_charges_e": {"Np": 1.7, "As": -0.55, "Se": -1.16}, "mean_basin_volumes_Å3": {"Np": 20.6, "As": 23.1, "Se": 27.3}}, "structure": {"cell": {"a": 4.043, "b": 4.006, "c": 8.764, "beta": 90.87}, "sites": [["Np", "2e", 0.2379, 0.25, 0.2767], ["As", "2e", 0.7039, 0.25, 0.0063], ["Se", "2e", 0.2556, 0.25, 0.6294]], "relaxed_in": "r²SCAN", "starting_structure": "a calculated one from the Materials Project"}, "ground_state": {"method": "r²SCAN", "program": "our DFT code", "energy_above_hull_meV_per_atom": 0, "magnetic_order": "antiferromagnetic"}, "notes_on_the_results": {"notes": ["The remaining notes are on the crystal's structure and ground state.", "The crystal's relaxation began in space group P4/nmm with 6 atoms in the primitive cell, and didn't keep that symmetry.", "Against the structure on which the magnetic orders were first compared, the lowest one's relaxation strains the crystal by up to 1.7% and shifts atoms by up to 0.19 Å.", "The ground state's bands, in r²SCAN, touch or overlap only slightly, and that functional can close a real gap."]}, "run_times": {"this_property": ["Our DFT code, r²SCAN single point with Bader charges (12 atoms, 330 k-points, spin-polarised): 3.9 min on 16 vCPUs (AMD EPYC)."]}}